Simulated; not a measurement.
{"formula": "PrO", "space_group": "Fm-3m", "property": "phonon-limited electrical resistivity", "method": {"name": "An attempt at harmonic phonons and their coupling to the electrons by linear response in r²SCAN, without spin–orbit coupling, and then at the Boltzmann equation, whose result our own script scales to the converged plasma energy", "program": "our DFT code", "known_error": "In our tests, several metals that have been made had an imaginary phonon in PBEsol, and of the 48 that didn't, three had one in r²SCAN."}, "notes": ["Our DFT code relaxed the crystal again in r²SCAN, where its volume is the same. Linear response gave its harmonic phonons and their coupling to the electrons, on a mesh that stands for a supercell 14 Å wide. The electrons' smearing of 0.4 eV, with which the phonons were calculated, can hide a weak charge-density wave. For the sums over the Fermi surface, the phonons and their coupling were interpolated onto a much denser mesh.", "The remaining notes are on the crystal's structure and ground state.", "Pr is calculated as trivalent, with its 4f electrons held in the core, so their moment and levels are left out. Its PAW file is pslibrary's, regenerated with an added f projector that was set by agreement with VASP."], "caution": "Some of these results are doubtful; see the notes after them.", "values": {"resistivity_300K_microohm_cm": null}, "structure": {"cell": {"a": 5.088}, "sites": [["Pr", "4a", 0, 0, 0], ["O", "4b", 0.5, 0.5, 0.5]], "relaxed_in": "r²SCAN", "starting_structure": "a calculated one from the Materials Project"}, "ground_state": {"method": "r²SCAN", "program": "our DFT code", "energy_above_hull_meV_per_atom": 56, "magnetic_order_without_4f_moments": "none"}, "notes_on_the_results": {"notes": ["No value is given. In r²SCAN it has an imaginary harmonic phonon, of 8.9i meV at q = (0.8, 0, 0) in the reciprocal axes of the cell that is given. The crystal may distort, or be held by its atoms' own motion, or the functional may be wrong. In that phonon, O has 69% of the atoms' mean square displacement and Pr 31%. Of the mean square motion between O and its nearest neighbours (Pr), 6% is along the bonds and the rest across them. There were 2 runs, in which the phonons' mesh, the k-points and the Fermi surface's mesh stood for supercells of the following widths. At 14, 43 and 115 Å, some phonons came out imaginary between the calculated wavevectors, and λ was 1.66. At 18, 54 and 137 Å, a calculated phonon was imaginary, at 8.9i meV. The last run that gave numbers is the one at 14, 43 and 115 Å.", "The run's numbers follow all the same. They may be far off.", "By the Boltzmann equation, phonons give a perfect crystal 41.5 μΩ cm at 300 K.", "Carriers, in r²SCAN: a plasma energy of 7.53 eV, 0.38 states per eV per atom at the Fermi level, and a root mean square speed of 0.96 × 10⁶ m/s.", "Scattering: λ = 1.66, and λ_tr = 2.13 with each collision counted by how much it turns the current. Half of λ_tr comes from phonons under 9.8 meV. The lifetime, by Drude's formula, is 2.08 fs.", "In μΩ cm, the resistivity is 1207 λ_tr over the square of the plasma energy in eV, times 0.96 for how fully 300 K excites the phonons, and times 0.95 for the rest: the current favours the states that scatter least, and the bands change within kT of the Fermi level. With only the temperature and the phonons' excitation changed, as in Ziman's formula, it rises by 0.357% per K at 300 K, and falls to 7.84 μΩ cm at 77 K, where that formula errs high. Half of the resistivity at 77 K comes from phonons under 8.5 meV.", "The mean free path, weighted by the current, is 2.12 nm. That is so short that a real crystal's resistivity would begin to saturate, below this value. A square wire 8 nm wide along an edge of the cubic cell would have 51.1 μΩ cm, if its walls scatter every electron diffusely. Wires in other directions may differ: in our two tests on cubic metals, they gave up to 7% more in NiAl, and about twice as much in ReO₃.", "By Drude's formula, the resistivity is scaled from the plasma energy on the Fermi surface's mesh to the converged one. The mean free path isn't scaled, and its change with the mesh isn't given. With an eighth of the points on the mesh for the Fermi surface, the resistivity comes out within 1%, and the wire's differs by 1%. The full mesh's density of states is within 3% of the converged one. These numbers are from the run at 14, 43 and 115 Å. The usual correction of the interpolated phonons, from a finer mesh of k-points, couldn't be had, so they are interpolated plainly, which can put λ a fifth or more off.", "Its λ is over 1.3, and one so large is often overstated. In our test, three compounds with one got about two to four times the λ that measurements give. The resistivity rises with λ. The 4f moments of Pr, which would scatter the carriers too, are left out."]}, "run_times": {"this_property": ["Our DFT code, r²SCAN single point (2 atoms, 7×7×7 k-mesh): 4 s on 4 vCPUs (Intel Xeon).", "Our DFT code, r²SCAN relaxation, 2 runs (2 atoms, 2 steps): 5 s (14×14×14 k-mesh) and 8 s (19×19×19 k-mesh) on 4 vCPUs (Intel Xeon).", "Our DFT code, r²SCAN DFPT electron–phonon coupling with its ground state, Boltzmann resistivity and Eliashberg equations (2 atoms, 12×12×12 k-mesh, 4×4×4 q-mesh, 32×32×32 fine k- and q-mesh): 92 s on 16 vCPUs (Intel Xeon).", "Our DFT code, r²SCAN DFPT electron–phonon coupling with its ground state, Boltzmann resistivity and Eliashberg equations, stopped early after an imaginary phonon (2 atoms, 15×15×15 k-mesh, 5×5×5 q-mesh): 40 s on 16 vCPUs (AMD EPYC).", "Together these used 36 vCPU-minutes."]}}